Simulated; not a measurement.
{"formula": "C13H17BrO3", "space_group": "P2_1", "property": "refractive index and optical absorption", "method": {"name": "r²SCAN+rVV10 by independent particles, moved to HSE06's gap, without excitons, local fields, phonons or spin–orbit coupling", "program": "dft", "known_error": "In our tests on three crystals of molecules or rare-gas atoms the refractive index was 6 to 9% too high, partly because their relaxed cells are denser than the measured ones."}, "notes": ["Local fields, which are strong in a molecule or a molecular ion, would lower the index most along its bonds, and can halve the birefringence, though they hardly changed a carbonate's.", "The onsets rest on HSE06's gap, which is too narrow in such crystals, and leave out excitons, which lower a real edge and so take back much of that error, or reverse it. In our two tests, that gap lay 0.3 and 0.4 eV above the measured edge of absorption.", "Coordinates of k are in the reciprocal axes of the conventional cell.", "The remaining notes are on the crystal's structure and ground state.", "In a crystal of molecules, the gap in r²SCAN+rVV10 was typically 35 to 45% narrower than by G₀W₀ in our tests."], "caution": "The crystal's structure or ground state is in some doubt; see the notes after the results.", "structure": {"cell": {"a": 6.365, "b": 7.522, "c": 14.049, "beta": 111.09}, "sites": [["C", "2a", 0.0432, 0, -0.0307], ["C", "2a", 0.1321, 0.0289, 0.8939], ["C", "2a", 0.1686, 0.0503, 0.069], ["C", "2a", 0.204, 0.3094, 0.5782], ["C", "2a", 0.3727, 0.4195, 0.3341], ["C", "2a", 0.3169, 0.4715, 0.6383], ["C", "2a", 0.3442, 0.1071, 0.9164], ["C", "2a", 0.3781, 0.1302, 0.0941], ["C", "2a", 0.3807, 0.175, 0.5721], ["C", "2a", 0.386, 0.0646, 0.7467], ["C", "2a", 0.4824, 0.5943, 0.3215], ["C", "2a", 0.4631, 0.1588, 0.0171], ["C", "2a", 0.447, 0.1359, 0.8402], ["H", "2a", -0.0115, 0.2621, 0.439], ["H", "2a", 0.0344, 0.9907, 0.8162], ["H", "2a", 0.0187, 0.5433, 0.6401], ["H", "2a", 0.1213, 0.4398, 1.0487], ["H", "2a", 0.0998, 0.2449, 0.6164], ["H", "2a", 0.2694, 0.3663, 0.2598], ["H", "2a", 0.2685, 0.4365, 0.3805], ["H", "2a", 0.2446, 0.9723, 0.7198], ["H", "2a", 0.1637, 0.9798, 0.5159], ["H", "2a", 0.3487, 0.6901, 0.2832], ["H", "2a", 0.5008, 0.3203, 0.3714], ["H", "2a", 0.3735, 0.7215, 0.9641], ["H", "2a", 0.4299, 0.4303, 0.714], ["H", "2a", 0.4048, 0.7214, 0.1348], ["H", "2a", 0.4167, 0.5368, 0.5993], ["H", "2a", 0.474, 0.1708, 0.1716], ["H", "2a", 0.4989, 0.2449, 0.5446], ["O", "2a", 0.0613, 0.3668, 0.4792], ["O", "2a", 0.1612, 0.6004, 0.6495], ["O", "2a", 0.2777, 1.0444, 0.497], ["Br", "2a", 0.0431, 0.0135, 0.1717]], "relaxed_in": "r²SCAN+rVV10", "starting_structure": "a measured one from the Crystallography Open Database"}, "values": {"refractive_index_at_long_wavelengths": 1.74, "electronic_permittivity": 3.03, "refractive_index_at_589_nm": 1.79, "refractive_index_at_589_nm_by_polarisation": {"along b": 1.61, "at 32° from a": 1.71, "at 11° from c": 2.02}, "birefringence_at_long_wavelengths": 0.329, "birefringence_at_589_nm": 0.404, "abbe_number": 19, "onset_of_direct_absorption_at_1_per_μm_eV": 4.08, "onset_above_band_gap_eV": 0.07, "onset_of_direct_absorption_at_10_per_μm_eV": 4.17, "direct_absorption_at_589_nm_per_μm": 0, "efficiency_of_an_ideal_solar_cell_0.5_μm_thick_by_direct_absorption_percent": 0.0}, "ground_state": {"method": "r²SCAN+rVV10", "program": "dft", "energy_above_hull_meV_per_atom": 189, "magnetic_order": "none"}, "notes_on_the_results": {"notes": ["Every transition is moved up by 0.73 eV, which makes the least direct gap 4.08 eV, as in HSE06. The band gap in HSE06 is 4.02 eV, and without phonons nothing is absorbed between the two.", "The transition across r²SCAN+rVV10's least direct gap, at the zone-boundary point k = (0, 0, 0.5), is forbidden or nearly so: its Kane energy 2|p|²/m is under 0.01 eV. The first transition at that point whose mean Kane energy is 1 eV or more lies 0.13 eV higher. But absorption is strong just above that gap, so the transition across the least direct gap doesn't describe the edge.", "Some polarisation reaches 1 per μm at 4.08 eV, and at 4.25 eV all of them do, a spread of 0.17 eV. The first polarisation lies at 29° from c and the last along b, 90° apart.", "Up to 11 eV, the mean ε₂, smoothed by 0.1 eV, has 7 peaks, of which the lowest in energy and the most prominent are 5.9 at 4.3 eV, 1.8 at 4.9 eV, 1.7 at 5.5 eV and 2.1 at 6.1 eV.", "The remaining notes are on the crystal's structure and ground state.", "The crystal's relaxation moved far from the starting structure.", "Its cell's a ends 10% longer than in the measured structure from which it began, which is beyond the usual error."]}, "run_times": {"this_property": ["HSE06 single point with band energies (68 atoms, 12 k-points, bands at 6 k-points): 36 s on 16 vCPUs (AMD EPYC).", "r²SCAN+rVV10 single point with independent-particle optics (68 atoms, 30 k-points, 251 bands, k·p interpolation between the k-points): 62 s on 16 vCPUs (AMD EPYC).", "r²SCAN+rVV10 single point with independent-particle optics (68 atoms, 30 k-points, 1 k-point for the optics, 93 empty bands): 41 s on 16 vCPUs (AMD EPYC).", "Together these used 37 vCPU-minutes."]}}